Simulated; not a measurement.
{"formula": "VCl3", "space_group": "R-3", "property": "relaxed structure and ground state", "method": {"name": "SCAN", "program": "VASP 6.6.1", "in_general": "The crystal is relaxed with density functional theory in VASP, a plane-wave PAW code, using SCAN, a meta-GGA functional, with spin. DFT starts from a learned potential's guess (PET-MAD or PET-OMat) where that lies near the starting structure, and from the starting structure too where the guess goes far. A few collinear magnetic orders are tried wherever a moment survives, and the relaxation keeps the starting symmetry unless such an order lowers it. All this is at 0 K, for perfectly ordered crystals, without zero-point energy, spin–orbit coupling, a Hubbard U or long-range dispersion forces. VASP gives the energies, forces and stresses, and our own optimiser moves the atoms and the cell, with the stress corrected for the finite cutoff."}, "caution": "Some of these results are doubtful; see the notes after them.", "structure": {"cell": {"a": 6.107, "c": 17.836}, "sites": [["V", "6c", 0, 0, 0.1665], ["Cl", "18f", 0.0004, 0.3598, 0.4241]], "relaxed_in": "SCAN", "starting_structure": "a measured one from the Crystallography Open Database", "before_relaxation": {"space_group": "R-3", "cell": {"a": 6.012, "c": 17.34}, "sites": [["V", "6c", 0, 0, 0.1667], ["Cl", "18f", 0, 0.3333, 0.422]]}}, "values": {"volume_Å3_per_atom": 24.01, "density_g_per_cm3": 2.72, "formation_energy_eV_per_atom": -1.674, "band_gap_eV": 1.23, "least_direct_gap_eV": 1.25, "magnetic_order": "antiferromagnetic", "net_spin_moment_μB_per_formula_unit": 0.0, "largest_atomic_spin_moment_μB": 1.72}, "measured": ["Measured at an unlisted temperature: a = 6.012 Å and c = 17.340 Å (Klemm and Krose, Zeitschrift für anorganische und allgemeine Chemie 253, 218, 1947; COD 1536707). Cells that old were often given in kX units, and so may be 0.2% too short. The relaxed volume is 6.1% larger. In the measured cell, the relaxed fractional coordinates put every atom within 0.17 Å of its measured place."], "notes_on_the_results": {"notes": ["Relaxed VCl₃: space group R-3, 8 atoms in the primitive cell, 24.01 Å³ per atom, 2.72 g/cm³", "Neighbours: V has 6 Cl at 2.38 Å [VCl₆ octahedron, angles 85 to 94°]. Cl has 2 V at 2.38 Å (95° apart). The shortest V–V distance is 3.53 Å.", "The strongest bonds, judged by their lengths, form layers, and the shortest contact between those is Cl–Cl at 3.79 Å.", "DFT ends in this structure both from the starting structure and from a learned potential's guess.", "Formation energy: −1.674 eV per atom, from bcc V (space group Im-3m, ferromagnetic in SCAN, unlike the real metal) and Cl₂ molecules.", "Magnetism: antiferromagnetic, with no net moment. Spins are opposed in 1/3 of the V–V pairs at 3.53 Å. The spins form (101) layers 1.7 to 3.4 Å apart, two up and two down. The moments within atomic spheres, whose radii are about 0.4 of each atom's shortest bond and so grow with it, are V ±1.72 μB.", "This is the lowest state found from 12 collinear starts. On the structure to which parallel spins first relaxed, rougher runs with fewer k-points give the states these energies in meV per V, by the share of V–V pairs that are opposed: this order (1/3 at 3.57 Å, none at 5.92 Å and 4/9 at 6.91 Å), −97; 1/3 at 3.57 Å, all at 5.92 Å and 5/9 at 6.91 Å, −97; 2/3 at 3.57 Å, all at 5.92 Å and 1/3 at 6.91 Å, −91; 2/3 at 3.57 Å, none at 5.92 Å and 2/3 at 6.91 Å, −91; parallel, 0; all at 3.57 Å, none at 5.92 Å and 2/3 at 6.91 Å, +172. With each relaxed and with the full k-points, this state lies 3.6 meV per V below parallel spins. The list leaves out further states, from −85 up. In the list, the states at 0 and +172 are metals.", "Parallel spins gain 174 meV per V by a distortion that changes the crystal's symmetry, to which an opposed order led, and the comparison allows for that.", "This order strains the crystal by up to 1.6% and shifts atoms by up to 0.05 Å, which is averaged out in the structure above. Before that averaging, V has 6 Cl at 2.32 to 2.43 Å.", "The list is from before parallel spins gained 174 meV per V, so its differences hold much of that gain, and aren't couplings of the spins.", "Band gap (SCAN): 1.23 eV, indirect. The least direct gap is 1.25 eV. That is in the zone of the magnetic cell, which is twice as large as the crystal's primitive cell and folds its bands."]}, "run_times": {"this_calculation": ["VASP, SCAN single point, 11 runs (8 atoms, light settings): from 2.3 min (4×4×4 k-mesh) to 8.2 min (128 k-points, spin-polarised) on 4 vCPUs, summing to 54 min.", "VASP, SCAN single point, 26 runs (spin-polarised): from 4.2 min (16 atoms, 32 k-points, light settings) to 3.8 h (32 atoms, 32 k-points, light settings) on 16 vCPUs, summing to 12 h.", "The learned potential PET-OMat, finite-difference Hessian to precondition DFT's relaxation, 22 runs: from 8 s (8 atoms) to 17 s (16 atoms) on 4 vCPUs, summing to 4.0 min.", "VASP, SCAN relaxation, 8 runs (spin-polarised): from 10 min (8 atoms, 100 k-points, 3 steps) to 2.4 h (16 atoms, 18 k-points, 10 steps) on 16 vCPUs, summing to 4.3 h.", "VASP, SCAN relaxation, 14 runs (16 atoms, spin-polarised): from 26 min (64 k-points, 4 steps) to 2.2 h (75 k-points, 6 steps) on 32 vCPUs, summing to 13 h.", "VASP, SCAN single point with band energies (16 atoms, 75 k-points, bands at 122 k-points, spin-polarised): 38 min on 32 vCPUs (AMD EPYC).", "Together these used 693 vCPU-hours."]}}